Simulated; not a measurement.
{"formula": "NiRhPtSn", "space_group": "F-43m", "property": "plasma frequency and Fermi velocity", "method": {"name": "r²SCAN", "program": "The DFT code and BoltzTraP2 26.3.1", "known_error": "In our tests on 28 metals, its plasma frequencies missed the measured ones by 13% in the median and were mostly too high, most of all in the magnets Fe and FeSn, at 1.7 and 2.6 times the measured."}, "notes": ["BoltzTraP2 interpolated the bands from 120 irreducible k-points. The sums over the Fermi surface are at 300 K, without spin–orbit coupling. The plasma frequency is Drude's, unscreened. All electrons are taken to have one mean free path λ, which isn't calculated. Correlations that make electrons heavier are left out.", "These are the figures of the magnetic order that is given, and can change much with that order.", "The remaining notes are on the crystal's structure and ground state.", "r²SCAN can give a metal moments that are too large, or that the real one lacks, and can choose the wrong order."], "caution": "The crystal's structure or ground state is in some doubt; see the notes after the results.", "structure": {"cell": {"a": 6.198}, "sites": [["Ni", "4a", 0, 0, 0], ["Rh", "4c", 0.25, 0.25, 0.25], ["Pt", "4d", 0.75, 0.75, 0.75], ["Sn", "4b", 0.5, 0.5, 0.5]], "relaxed_in": "r²SCAN", "starting_structure": "a calculated one from the Alexandria database"}, "values": {"plasma_frequency_eV": 4.11, "rms_fermi_velocity_1e5_m_per_s": 3.41, "resistivity_times_mean_free_path_1e-16_ohm_m2": 13.2, "spin_polarisation_of_current_percent": 41}, "ground_state": {"method": "r²SCAN", "program": "dft", "energy_above_hull_meV_per_atom": 87, "magnetic_order": "ferromagnetic", "kind_of_order_is_decided_in_this_method": false}, "notes_on_the_results": {"notes": ["The mean plasma frequency is 3.45 eV for the majority spin and 2.23 eV for the minority spin, which add in squares. In these sums the two spins have 0.12 and 0.70 states per eV and atom, with root-mean-square velocities of 7.44 and 2.01 × 10⁵ m/s. With one relaxation time, the current's spin polarisation is 41%, in favour of the majority spin.", "The remaining notes are on the crystal's structure and ground state.", "The magnetic order is undecided, since the lowest states are too close to rank with confidence."]}, "run_times": {"this_property": ["r²SCAN single point with band energies, 2 runs (4 atoms, 16×16×16 k-mesh, spin-polarised): 26 s (bands at 56 k-points) and 29 s (bands at 120 k-points) on 4 vCPUs (AMD EPYC).", "r²SCAN single point with band energies (4 atoms, 16×16×16 k-mesh, bands at 320 k-points, spin-polarised): 12 s on 16 vCPUs (AMD EPYC).", "BoltzTraP2, band interpolation and Boltzmann transport, 2 runs (4 atoms, 10 bands): 25 s (56 irreducible k-points) and 27 s (120 irreducible k-points) on 4 vCPUs (AMD EPYC).", "Together these used 10 vCPU-minutes."]}}